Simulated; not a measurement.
{"material": "AlN with Be on 8.33% of the cation sites and Hf on 8.33% of the cation sites, stress-free", "series": ["AlN with 4 X on cation sites and 4 Hf on cation sites, in a cell of 48 formula units, stress-free: the element X changes", "AlN with 4 Be on cation sites and 4 X on cation sites, in a cell of 48 formula units, stress-free: the element X changes", "AlN with n Be on cation sites and n Hf on cation sites, in a cell of 48 formula units, stress-free: the number n changes"], "method": "Plane-wave PAW DFT in our DFT code, with static nuclei, in a neutral periodic cell of 48 formula units, Al40Be4Hf4N48. Structures were searched with the learned potential PET-MAD, which also proposed the steps, and relaxed on r²SCAN+rVV10's forces at the k-point (¼, ¼, ¼). Values in r²SCAN, PBEsol and LDA are each relaxed again in that functional, on its own lattice, and HSE06's are single points on the r²SCAN+rVV10 structures. Energies, gaps and charges are taken on four k-points that include Γ, after a search for lower electronic states, which also tries spin in the main method, and in the others if the gap is narrow. A gap is between the last filled and the first empty level there, a defect's included. The smooth cutoff is centred at 570 eV, or 510 eV in HSE06. The cell's size and c/a are free, and it keeps its hexagonal or cubic shape. The cations are in one fixed quasi-random arrangement. Coordinations are Hoppe's effective ones, with their weighted bond lengths. The layered structure is the wurtzite's own cell, relaxed with each column's mean buckling held at zero, so it needn't be a minimum. Rock salt and zinc blende have a quasi-random arrangement of their own. Two cells' levels are lined up by the mean electrostatic potential at their N atoms. There is no vibrational, surface or interface energy.", "known_errors": ["The checks against measurements give mean differences, for r²SCAN+rVV10 unless another method is named. Our marks were set beforehand. A value's is in brackets, and changes between compositions or stresses have to be within 50% of their size, with 80% going the right way.", "The lattice constant a, against AlScN and GaScN films: 0.8% off on 13 values (mark 1%); the changes are 31% off; 9 of 9 go the right way. This met our marks.", "The ratio c/a, against AlScN, AlBN, GaScN and ZnMgO films: 0.9% off on 20 values (mark 1.5%); the changes are 33% off; 12 of 12 go the right way. This met our marks.", "The HSE06 gap, against AlScN, AlBN, AlYN and ZnMgO films: 12% off on 13 values (mark 10%); the changes are 39% off; 7 of 8 go the right way. This missed our marks.", "The dopant's share past which rock salt is lower than wurtzite, against where it first appears in films: 33% off on 4 values (mark 25%). This missed our marks. It's 49% against 35 to 40% in AlScN, 37% against 58% in ZnMgO, and 19% against 30% in AlCrN.", "Other dopants weren't checked, nor the effects of vacancies or strain.", "VASP's r²SCAN+rVV10 differs by 1% on 7 energies (of 339 meV per formula unit on average).", "In undoped crystals, on 33 energies (of 350 meV per formula unit on average), the differences from the RPA are 3% for r²SCAN+rVV10, 5% for r²SCAN, 9% for PBEsol, 6% for LDA and 4% for HSE06.", "A doped cell's stress-free phases are searched twice, the second time harder. So a lower form may remain.", "Another quasi-random arrangement of the dopants changed 36 energies between phases by 5% on average, and 27 meV per formula unit at most."], "energy_over_the_wurtzite_phase_meV_per_formula_unit": {"layered hexagonal (held flat)": {"r²SCAN+rVV10": 174.6, "r²SCAN": 183.3, "PBEsol": 142.5, "LDA": 140.3, "HSE06": 171.7, "methods_agree_on_the_sign": "yes"}, "rock salt": {"r²SCAN+rVV10": 264.1, "r²SCAN": 303.7, "PBEsol": 178.0, "LDA": 165.7, "HSE06": 256.0, "methods_agree_on_the_sign": "yes"}, "zinc blende": {"r²SCAN+rVV10": 43.9, "r²SCAN": 43.9, "PBEsol": 40.9, "LDA": 41.5, "HSE06": 48.9, "methods_agree_on_the_sign": "yes"}}, "lowest_of_these": {"r²SCAN+rVV10": "wurtzite", "r²SCAN": "wurtzite", "PBEsol": "wurtzite", "LDA": "wurtzite", "HSE06": "wurtzite"}, "changes": {"from": "AlN, stress-free", "the layered hexagonal (held flat) phase's energy over the wurtzite phase's, in meV per formula unit": {"r²SCAN+rVV10": -42.8, "r²SCAN": -44.1, "PBEsol": -42.2, "LDA": -40.9, "HSE06": -44.2, "methods_agree_on_the_sign": "yes"}, "the rock salt phase's energy over the wurtzite phase's, in meV per formula unit": {"r²SCAN+rVV10": -36.8, "r²SCAN": -38.5, "PBEsol": -30.7, "LDA": -28.3, "HSE06": -34.4, "methods_agree_on_the_sign": "yes"}, "the zinc blende phase's energy over the wurtzite phase's, in meV per formula unit": {"r²SCAN+rVV10": -4.0, "r²SCAN": -4.4, "PBEsol": -3.6, "LDA": -3.6, "HSE06": -3.4, "methods_agree_on_the_sign": "yes"}, "the wurtzite phase's gap, in eV": {"r²SCAN+rVV10": -1.63, "r²SCAN": -1.61, "PBEsol": -1.31, "LDA": -1.63, "HSE06": -1.61, "methods_agree_on_the_sign": "yes"}, "the wurtzite phase's last filled and first empty levels, in eV": {"HSE06": [0.41, -1.19]}}, "phases": {"wurtzite": {"search": "PET-MAD relaxed 51 starts, of which 51 kept this phase, and r²SCAN+rVV10 refined 2.", "r²SCAN+rVV10": {"a_A": 3.133, "c_A": 4.946, "c_over_a": 1.579, "mean_u": 0.3859, "least_and_most_buckling_of_a_column_A": [0.42, 0.65], "volume_per_cation_site_A3": 21.02, "by_element": {"Al": {"coordination": 4.0, "bond_A": 1.891, "bader_charge_e": 2.5}, "Be": {"coordination": 3.9, "bond_A": 1.837, "bader_charge_e": 1.73}, "Hf": {"coordination": 4.0, "bond_A": 2.027, "bader_charge_e": 2.32}, "N": {"coordination": 3.9, "bond_A": 1.897, "bader_charge_e": -2.42}}}, "r²SCAN": {"a_A": 3.136, "c_A": 4.955}, "PBEsol": {"a_A": 3.14, "c_A": 4.949}, "LDA": {"a_A": 3.116, "c_A": 4.909}, "gap_eV": {"r²SCAN+rVV10": 3.26, "r²SCAN": 3.29, "PBEsol": 2.8, "LDA": 2.79, "HSE06": 4.02}}, "layered hexagonal (held flat)": {"r²SCAN+rVV10": {"a_A": 3.298, "c_A": 4.232, "c_over_a": 1.283, "mean_u": 0.5, "least_and_most_buckling_of_a_column_A": [0.0, 0.0], "volume_per_cation_site_A3": 19.94, "by_element": {"Al": {"coordination": 4.5, "bond_A": 1.94, "bader_charge_e": 2.52}, "Be": {"coordination": 3.6, "bond_A": 1.861, "bader_charge_e": 1.75}, "Hf": {"coordination": 4.7, "bond_A": 2.056, "bader_charge_e": 2.35}, "N": {"coordination": 4.4, "bond_A": 1.944, "bader_charge_e": -2.44}}}, "r²SCAN": {"a_A": 3.301, "c_A": 4.241}, "PBEsol": {"a_A": 3.309, "c_A": 4.229}, "LDA": {"a_A": 3.285, "c_A": 4.186}, "gap_eV": {"r²SCAN+rVV10": 2.66, "r²SCAN": 2.69, "PBEsol": 2.23, "LDA": 2.18, "HSE06": 3.43}, "last_filled_and_first_empty_levels'_shifts_from_the_wurtzite_phase_eV": {"HSE06": [1.1, 0.51]}}, "rock salt": {"search": "PET-MAD relaxed 51 starts, of which 51 kept this phase, and r²SCAN+rVV10 refined 2.", "r²SCAN+rVV10": {"a_A": 4.09, "volume_per_cation_site_A3": 17.1, "by_element": {"Al": {"coordination": 5.9, "bond_A": 2.028, "bader_charge_e": 2.54}, "Hf": {"coordination": 5.9, "bond_A": 2.125, "bader_charge_e": 2.4}, "Be": {"coordination": 3.1, "bond_A": 1.782, "bader_charge_e": 1.74}, "N": {"coordination": 5.6, "bond_A": 2.018, "bader_charge_e": -2.46}}}, "r²SCAN": {"a_A": 4.096}, "PBEsol": {"a_A": 4.096}, "LDA": {"a_A": 4.062}, "gap_eV": {"r²SCAN+rVV10": 2.76, "r²SCAN": 2.79, "PBEsol": 2.23, "LDA": 2.19, "HSE06": 3.51}, "last_filled_and_first_empty_levels'_shifts_from_the_wurtzite_phase_eV": {"HSE06": [0.6, 0.08]}}, "zinc blende": {"search": "PET-MAD relaxed 51 starts, of which 51 kept this phase, and r²SCAN+rVV10 refined 2.", "r²SCAN+rVV10": {"a_A": 4.387, "volume_per_cation_site_A3": 21.1, "by_element": {"Al": {"coordination": 4.0, "bond_A": 1.893, "bader_charge_e": 2.49}, "Hf": {"coordination": 4.0, "bond_A": 2.024, "bader_charge_e": 2.29}, "Be": {"coordination": 3.9, "bond_A": 1.836, "bader_charge_e": 1.73}, "N": {"coordination": 4.0, "bond_A": 1.897, "bader_charge_e": -2.41}}}, "r²SCAN": {"a_A": 4.392}, "PBEsol": {"a_A": 4.394}, "LDA": {"a_A": 4.359}, "gap_eV": {"r²SCAN+rVV10": 2.99, "r²SCAN": 3.03, "PBEsol": 2.47, "LDA": 2.48, "HSE06": 3.68}, "last_filled_and_first_empty_levels'_shifts_from_the_wurtzite_phase_eV": {"HSE06": [-0.05, -0.39]}}}, "r²SCAN+rVV10_structure_of_the_wurtzite_phase": {"cell_A": [[9.398, 0.0, 0.0], [0.0, 10.852, 0.0], [0.0, 0.0, 9.892]], "fractional_positions": {"Al": "0.9982 0.9993 0.9981; 0.1671 0.2467 0.9994; 0.0028 0.1608 0.2520; 0.1687 0.4094 0.2482; 0.0015 0.9984 0.5019; 0.1674 0.2416 0.5024; 0.0015 0.1646 0.7504; 0.1667 0.4151 0.7550; 0.0042 0.5031 0.9949; 0.1629 0.7560 0.9889; 0.0024 0.6739 0.2540; 0.1671 0.9251 0.2558; 0.9991 0.5011 0.5072; 0.1678 0.7592 0.5080; 0.0030 0.6683 0.7497; 0.1719 0.9186 0.7459; 0.3363 0.0017 0.9971; 0.5015 0.2444 0.9951; 0.3329 0.1638 0.2544; 0.4972 0.4031 0.2468; 0.5017 0.2418 0.5055; 0.3357 0.1672 0.7469; 0.3367 0.4948 0.9814; 0.5005 0.7603 0.9835; 0.4983 0.9301 0.2531; 0.4956 0.7618 0.5129; 0.4976 0.9217 0.7501; 0.8312 0.2395 0.9936; 0.6642 0.1580 0.2472; 0.6647 0.9993 0.4998; 0.8326 0.2445 0.5062; 0.6629 0.1651 0.7541; 0.8316 0.4143 0.7553; 0.6608 0.4970 0.9844; 0.8344 0.7562 0.9924; 0.8336 0.9237 0.2468; 0.6678 0.4962 0.5154; 0.8353 0.7539 0.5081; 0.6614 0.6656 0.7516; 0.8300 0.9202 0.7550", "Be": "0.3337 0.0024 0.5070; 0.5038 0.4097 0.7603; 0.3329 0.6697 0.7559; 0.6649 0.0004 0.0016", "Hf": "0.3281 0.6679 0.2260; 0.3378 0.4999 0.5122; 0.8358 0.4121 0.2412; 0.6660 0.6722 0.2475", "N": "0.0014 0.0007 0.1912; 0.1644 0.2467 0.1928; 0.9981 0.1654 0.4429; 0.1586 0.4120 0.4411; 0.9992 0.9989 0.6924; 0.1659 0.2509 0.6922; 0.0016 0.1655 0.9410; 0.1644 0.4139 0.9443; 0.0141 0.5090 0.1897; 0.1525 0.7631 0.1851; 0.0013 0.6675 0.4455; 0.1699 0.9209 0.4454; 0.9989 0.4993 0.6967; 0.1729 0.7475 0.6975; 0.9988 0.6677 0.9402; 0.1672 0.9203 0.9384; 0.3308 0.0023 0.1896; 0.5003 0.2424 0.1899; 0.3341 0.1645 0.4442; 0.5130 0.4099 0.4381; 0.3340 0.0029 0.6860; 0.5011 0.2549 0.6945; 0.3318 0.1673 0.9400; 0.5010 0.4103 0.9370; 0.3345 0.4834 0.1875; 0.5006 0.7683 0.1805; 0.3341 0.6770 0.4376; 0.4965 0.9207 0.4434; 0.3350 0.5043 0.7135; 0.4926 0.7489 0.7021; 0.3323 0.6675 0.9594; 0.5042 0.9246 0.9400; 0.6667 0.9977 0.1879; 0.8347 0.2353 0.1877; 0.6692 0.1655 0.4400; 0.8337 0.4162 0.4488; 0.6667 0.0006 0.6891; 0.8334 0.2489 0.6963; 0.6661 0.1598 0.9436; 0.8354 0.4143 0.9523; 0.6532 0.4950 0.1816; 0.8438 0.7559 0.1875; 0.6642 0.6662 0.4549; 0.8334 0.9155 0.4401; 0.6636 0.4966 0.7033; 0.8321 0.7504 0.6970; 0.6669 0.6673 0.9470; 0.8293 0.9207 0.9446"}}, "run_times": ["one phase's search with PET-MAD, and its r²SCAN+rVV10 relaxations in our DFT code, 6 runs (96 atoms): 98 to 353 s each on 8 vCPUs (AMD EPYC 9755, Intel Xeon).", "one route's r²SCAN+rVV10 relaxations and elastic bands in our DFT code, with starts and steps from PET-MAD (96 atoms): 570 s on 8 vCPUs (AMD EPYC 9755).", "r²SCAN+rVV10 single points in our DFT code, with a search for lower electronic states and Bader charges (96 atoms): 595 s on 8 vCPUs (AMD EPYC 9755).", "the phases, bands and saddle relaxed again in r²SCAN, in our DFT code, with steps from PET-MAD (96 atoms): 278 s on 8 vCPUs (AMD EPYC 9755).", "r²SCAN single points in our DFT code, with a search for lower electronic states (96 atoms): 271 s on 8 vCPUs (AMD EPYC 9755).", "the phases, bands and saddle relaxed again in PBEsol, in our DFT code, with steps from PET-MAD (96 atoms): 297 s on 8 vCPUs (AMD EPYC 9755).", "PBEsol single points in our DFT code, with a search for lower electronic states (96 atoms): 51 s on 8 vCPUs (AMD EPYC 9755).", "the phases, bands and saddle relaxed again in LDA, in our DFT code, with steps from PET-MAD (96 atoms): 296 s on 8 vCPUs (AMD EPYC 9755).", "LDA single points in our DFT code, with a search for lower electronic states (96 atoms): 62 s on 8 vCPUs (AMD EPYC 9755).", "HSE06 single points in our DFT code, with a search for lower electronic states (96 atoms): 34 s on one H100."]}